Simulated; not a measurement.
{"formula": "MnHf3Te8", "space_group": "R-3m", "property": "relaxed structure and formation energy", "method": {"name": "r²SCAN+rVV10", "program": "dft", "known_error": "On layered crystals in our tests, it missed measured formation enthalpies by 0.08 eV per atom and volumes by 1.9% on average. Its competing phases and elements may have used any of our builds. Put on one zero, their energies agreed within 0.13 meV per atom in nine of ten, but about one magnetic run in fifty ended in another state."}, "notes": ["A learned potential took the relaxation's first steps, and DFT finished it. No distortion of lower symmetry was looked for, except any that an order of spins or orbitals brings, so the crystal may be unstable against one.", "The values with spin–orbit coupling rest on a further run, with no atom moved and the spins started along c. All the others leave it out.", "The hull is built from a list of measured and predicted phases of these elements, in the same method. Most of those were relaxed by a learned potential and then loosely by DFT, which in a few left the potential's cell as it was.", "In our tests the cohesive energies of 22 transition metals missed by 0.4 eV per atom on average, and a compound carries its elements' errors in proportion.", "The states at the Fermi level are averaged over about 0.1 eV.", "A label such as Te1 counts that element's sites, in the structure's order.", "Our list of phases has no other structure of this formula, so none was compared.", "r²SCAN+rVV10 can give a metal moments that are too large, or that the real one lacks, and can choose the wrong order."], "structure": {"cell": {"a": 7.857, "c": 20.676}, "sites": [["Mn", "3a", 0, 0, 0], ["Hf", "9e", 0.5, 0, 0], ["Te", "6c", 0, 0, 0.2481], ["Te", "18h", 0.1627, 0.8373, 0.0833]], "relaxed_in": "r²SCAN+rVV10", "before_relaxation": {"source": "a calculated one from the Alexandria database", "space_group": "C2/m", "cell": {"a": 13.612, "b": 7.846, "c": 8.804, "beta": 122.3}, "sites": [["Mn", "2a", 0, 0, 0], ["Hf", "2b", 0, 0.5, 0], ["Hf", "4e", 0.25, 0.25, 0], ["Te", "4i", 0.2408, 0, 0.2325], ["Te", "4i", 0.2501, 0, 0.7591], ["Te", "8j", 0.0001, 0.2414, 0.7673]]}}, "values": {"formation_energy_eV_per_atom": -0.799, "energy_above_hull_meV_per_atom": 39, "cohesive_energy_eV_per_atom": 4.43, "band_gap_eV": 0.0, "states_at_fermi_level_per_eV_per_atom": 0.3, "unenhanced_sommerfeld_coefficient_mJ_per_K2_per_mol_of_atoms": 0.7, "density_g_per_cm3": 7.26, "volume_Å3_per_atom": 30.7, "magnetic_order": "ferromagnetic", "kind_of_order_is_decided_in_this_method": true, "net_moment_μB_per_formula_unit": 3.44, "formation_energy_with_spin_orbit_eV_per_atom": -0.8, "band_gap_with_spin_orbit_eV": 0.0, "states_at_fermi_level_with_spin_orbit_per_eV_per_atom": 0.3, "dimensions_of_bonding": 2, "is_polar": false, "nearest_neighbours_Å": {"Mn–Te": 2.8, "Hf–Te": 2.87}, "neighbours": {"Mn": "6 Te at 2.80 Å [MnTe₆ octahedron, angles 86 to 94°]", "Hf": "6 Te at 2.87 Å [HfTe₆ octahedron, angles 86 to 94°]", "Te1": "3 Hf at 2.87 Å", "Te2": "1 Mn at 2.80 Å and 2 Hf at 2.87 Å"}, "shortest_distances_of_other_pairs_Å": {"Mn–Hf": 3.93, "Hf–Hf": 3.93}, "lowest_mixture_of_other_formulas": [{"formula": "HfTe2", "space_group": "P-3m1", "share_of_atoms": 0.75, "formation_energy_eV_per_atom": -0.981, "structure_is_from": "the Materials Project"}, {"formula": "MnTe2", "space_group": "P-3m1", "share_of_atoms": 0.25, "formation_energy_eV_per_atom": -0.41, "structure_is_by_analogy": true}], "energy_above_that_mixture_meV_per_atom": 39}, "notes_on_the_results": {"notes": ["The crystal's relaxation began in space group C2/m with 12 atoms in the primitive cell, and ended within 0.03 Å of the higher symmetry of space group R-3m.", "Through its 6 Te, Mn shares edges with 6 Hf. Through its 6 Te, Hf shares edges with 2 Mn and 4 Hf.", "The strongest bonds, judged by their lengths, form layers, and the shortest contact between those is Te–Te at 4.06 Å.", "The formation energy is relative to antiferromagnetic δ-Mn (lower in r²SCAN+rVV10 than its usual form), hcp Hf and trigonal Te.", "The MnTe₂ in the mixture lies 5 meV per atom below a measured form, which is in space group Pa-3 (COD 1011352)."]}, "run_times": {"relaxation_and_ground_state": ["The learned potential PET-OMat, first guess at the structure, which DFT may not use (12 atoms): 6 s on 4 vCPUs (AMD EPYC).", "r²SCAN+rVV10 single point (12 atoms, 3×3×3 k-mesh, spin-polarised): 34 s on 4 vCPUs (Intel Xeon).", "r²SCAN+rVV10 single point, 13 runs (spin-polarised, light settings): from 16 s (24 atoms, 48 k-points) to 80 s (48 atoms, 30 k-points) on 16 vCPUs, summing to 6.6 min.", "r²SCAN+rVV10 relaxation, 10 runs (spin-polarised): from 28 s (24 atoms, 64 k-points, 4 steps) to 4.9 min (48 atoms, 80 k-points, 4 steps) on 16 vCPUs, summing to 15 min.", "r²SCAN+rVV10 single point with band energies (12 atoms, 320 k-points, bands at 179 k-points, spin-polarised): 4.2 min on 16 vCPUs (Intel Xeon).", "r²SCAN+rVV10 single point with density of states (12 atoms, 60 k-points, 480-point k-mesh for the density of states, spin-polarised): 54 s on 16 vCPUs (Intel Xeon).", "r²SCAN+rVV10+SOC single point with density of states (12 atoms, 60 k-points, 480-point k-mesh for the density of states): 3.0 min on 16 vCPUs (Intel Xeon).", "Together these used 7.8 vCPU-hours."]}}